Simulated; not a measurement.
{"formula": "KMg4AsP2", "space_group": "P4/mmm", "property": "spin–orbit splittings at the band edges", "method": {"name": "r²SCAN with spin–orbit coupling", "program": "dft", "known_error": "In our tests on 11 semiconductors with no atom heavier than tellurium, r²SCAN's split-off energies were typically 5% under the measured ones (in Carrier and Wei, arXiv:cond-mat/0403409), while its gaps are usually too narrow, and its spin splittings have had only one test against measurement (Sakano et al., arXiv:1205.3005)."}, "notes": ["The bands, and so the gap, were made self-consistent with spin–orbit coupling, with no atom moved.", "The crystal has an inversion, which with time reversal keeps every level twofold, so no band's spins are split.", "Coordinates of k are in the reciprocal axes of the conventional cell.", "The remaining notes are on the crystal's structure and ground state.", "The gap in r²SCAN is typically 20 to 30% too narrow, by our tests."], "structure": {"cell": {"a": 4.375, "c": 10.229}, "sites": [["K", "1a", 0, 0, 0], ["Mg", "4i", 0, 0.5, 0.3348], ["As", "1b", 0, 0, 0.5], ["P", "2h", 0.5, 0.5, 0.2118]], "relaxed_in": "r²SCAN", "starting_structure": "a calculated one from the Alexandria database"}, "values": {"r²SCAN_gap_without_the_coupling_eV": 1.42, "r²SCAN_gap_with_the_coupling_eV": 1.42, "valence_top_at": "near k = (0.12, 0.13, 0)", "conduction_bottom_at": "M", "valence_spin_splitting_meV": 0, "valence_spin_splitting_coefficient_α_eV_Å": 0, "conduction_spin_splitting_meV": 0, "conduction_spin_splitting_coefficient_α_eV_Å": 0}, "ground_state": {"method": "r²SCAN", "program": "dft", "energy_above_hull_meV_per_atom": 59, "magnetic_order": "none"}, "notes_on_the_results": {"notes": ["Without the coupling, neither edge is a threefold level that lies clear of the other bands, so no split-off energy is given."]}, "run_times": {"this_property": ["r²SCAN+SOC single point with band energies (8 atoms, 64 k-points, with a search for the band edges over many further k-points): 11 s on 16 vCPUs (Intel Xeon)."]}}